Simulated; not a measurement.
{"formula": "LaFe2P2", "space_group": "I4/mmm", "property": "surface energy and work function", "of": {"face": "(1 0 1)", "termination": "P, with Fe at 0.39 Å beneath it as cut"}, "method": {"name": "r²SCAN on a slab", "program": "dft", "known_error": "In our r²SCAN tests on four faces of Fe and Ni, work functions were 0.25 to 1.0 eV too low, and Fe's mean surface energy matched measurement; other magnets' are untested."}, "notes": ["The slab was started in the crystal's magnetic order, and no other was tried at the face.", "The surface stress is rough: in our test on one face of a metal, it went from 0.8 to 1.9 N/m with the mesh and the thickness.", "The moments are sizes, for each element's outermost atoms, however deep those lie. Each is within a sphere whose radius is about 0.4 of its atom's shortest bond, so a change in that bond at the face changes the value by that alone.", "The cut breaks 17.1 La–P (3.13 to 3.19 Å), 8.6 Fe–Fe (2.65 to 2.73 Å), 8.6 Fe–P (2.28 Å), 8.6 La–Fe (3.48 Å) and 4.3 La–La (3.81 Å) bonds per nm², for the two new faces together.", "The slab is bare and stoichiometric. A learned potential (PET-OMat) chose its cut and starting positions, from which r²SCAN relaxed it. A reconstruction may have been missed, and no other thickness was tried.", "The remaining notes are on the crystal's structure and ground state.", "r²SCAN puts the magnetic metals Cr, Fe and Co too low in energy beside many of their compounds, so one that has been made can seem unstable, most of all where that element is among its competing phases.", "In square sheets of Fe in tetrahedra, r²SCAN gives moments that are too large, and often a gap. Real crystals with such sheets are mostly metals, with smaller moments or, as in FeSe and LiFeAs, no magnetic order.", "r²SCAN can give a metal moments that are too large, or that the real one lacks, and can choose the wrong order."], "caution": "The crystal's structure or ground state is in some doubt; see the notes after the results.", "values": {"surface_energy_J_per_m2": 1.25, "work_function_eV": 4.29, "tensile_surface_stress_averaged_over_directions_N_per_m": -0.1, "outer_atoms_move_out_from_slab_middle_A": {"P": -0.01}, "moment_within_spheres_of_topmost_atoms_μB": {"Fe": 2.55}, "their_moment_within_spheres_in_the_crystal_μB": {"Fe": 2.34}}, "structure": {"cell": {"a": 3.807, "c": 11.661}, "sites": [["La", "2a", 0, 0, 0], ["Fe", "4d", 0, 0.5, 0.25], ["P", "4e", 0, 0, 0.3578]], "relaxed_in": "r²SCAN", "starting_structure": "a calculated one from the Materials Project", "slab": {"atoms": 30, "thickness_A": 10.9, "surface_cell": {"a": 6.44, "b": 7.61, "gamma": 72.3}}}, "ground_state": {"method": "r²SCAN", "program": "dft", "energy_above_hull_meV_per_atom": 7, "magnetic_order": "antiferromagnetic"}, "notes_on_the_results": {"notes": ["The remaining notes are on the crystal's structure and ground state.", "In its magnetic order, a distortion strains the crystal by up to 1.5%, which is averaged out in the structure that is given."]}, "run_times": {"this_property": ["The learned potential PET-OMat, first guess at the structure, which DFT may not use (10 atoms): 9 s on 4 vCPUs (AMD EPYC).", "The learned potential PET-OMat, screening and relaxations of candidate slabs, 3 runs (at most 96 atoms): from 37 s (1 face) to 2.7 min (12 faces) on 16 vCPUs, summing to 4.2 min.", "r²SCAN relaxation in a fixed cell, 4 runs (spin-polarised, cell with vacuum): from 28 s (20 atoms, 49 k-points, 5 steps) to 2.0 min (40 atoms, 28 k-points, 4 steps) on 16 vCPUs (AMD EPYC), summing to 4.8 min.", "r²SCAN single point, 8 runs (spin-polarised): from 35 s (10 atoms, 1,320 k-points) to 1.9 min (40 atoms, 56 k-points, cell with vacuum) on 16 vCPUs (AMD EPYC), summing to 8.4 min.", "Together these used 4.7 vCPU-hours.", "These runs were for 4 cuts of its faces together."]}}